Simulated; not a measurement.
{"formula": "NH6PO4", "space_group": "I-42d", "property": "elastic stiffness", "method": {"name": "r²SCAN, from the stresses under small strains with the atoms relaxed, at 0 K", "program": "dft", "known_error": "In our tests of r²SCAN on semiconductors and insulators without moments, the bulk modulus was typically 6% from the measured one (167 crystals), and the shear modulus 4%, mostly too high (57)."}, "notes": ["The remaining notes are on the crystal's structure and ground state.", "The gap in r²SCAN is typically 20 to 30% too narrow, by our tests."], "caution": "Some of these results are doubtful; see the notes after them.", "structure": {"cell": {"a": 7.371, "c": 7.633}, "sites": [["N", "4a", 0, 0, 0], ["H", "8d", 0.3551, 0.25, 0.125], ["H", "16e", 0.0185, 0.6136, 0.3264], ["P", "4b", 0, 0, 0.5], ["O", "16e", 0.0881, 0.6493, 0.8632]], "relaxed_in": "r²SCAN", "starting_structure": "a calculated one from the Materials Project"}, "values": {"bulk_modulus_GPa": null, "shear_modulus_GPa": null, "young_modulus_GPa": null, "poisson_ratio": null, "elastically_stable": null, "elastic_constants_GPa": null, "density_g_per_cm3": 1.84}, "measured": ["Measured: density 1.8 g/cm³ (ADP, single crystal).", "Measured: density 1.803 g/cm³ (298 K).", "Measured: density 1.795 g/cm³ (single crystal)."], "ground_state": {"method": "r²SCAN", "program": "dft", "energy_above_hull_meV_per_atom": 6, "magnetic_order": "none"}, "notes_on_the_results": {"notes": ["A strain of about 1% moves atoms by up to 0.23 Å, and that cell ends about 5 meV per atom below the relaxed crystal. So the crystal is unstable, or only a small barrier keeps it from a lower structure, and there are no reliable elastic constants. Atoms of the site H1, counting that element's sites in the structure's order, move furthest, one of them roughly along b, under the strain ε₃ = +1%, ε₆ = −1.5% (x along a and y in the plane of a and b).", "A linear fit to the stresses all the same gives, in GPa, C₁₁ = 91.5, C₁₂ = 14.3, C₁₃ = 27.3, C₃₃ = 31.8, C₄₄ = 9.8, C₆₆ = 25.4 (atoms relaxed under strains of about 1%, x along a and y in the plane of a and b). Hill's mean of those gives a bulk modulus of 35.1 GPa and a shear modulus of 15.7 GPa. These numbers may be far off, and don't count as results.", "That fit includes the lower structure's stress, so its numbers aren't this crystal's.", "The remaining notes are on the crystal's structure and ground state.", "The crystal lies 6 meV per atom above another structure of this formula, one from the Materials Project in space group Fdd2, made of separate H₂PO₄ and NH₄ groups."]}, "run_times": {"this_property": ["r²SCAN relaxation in a fixed cell for the elastic constants, 4 runs (24 atoms, 5×5×5 k-mesh): from 22 s (9 steps) to 33 s (13 steps) on 16 vCPUs (AMD EPYC), summing to 1.9 min."]}}